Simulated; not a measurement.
{"material": "amorphous B₂Si₂O₇ on GaN", "family": "amorphous insulators on GaN and silicon carbide", "design": {"channel": "GaN", "host": "B", "guest": "Si", "share": 0.5, "nitrogen": 0}, "what": "one cell of amorphous B₂Si₂O₇", "formula": "B22O77Si22", "method": "Quenched from the melt with the learned potential PET-MAD, which also gave the vibrations, and relaxed with its cell in r²SCAN (our DFT code). The gap with vibrations is from one snapshot, so its difference from the gap at rest is noisy. A gap is at Γ. It passes over one filled level for every 20 anions, and up to as many empty ones that are spread over fewer than ten atoms. The optical permittivity is from r²SCAN in VASP.", "check_against_measurements": {"summary": "Barriers for holes were compared with 18 photoemission values from three groups, mostly of simple oxides on GaN. A change of insulator within one group's values was 0.63 eV off, against 1.03 eV for predicting no change, but among the metal oxides alone it was hardly better than predicting no change. Barriers for electrons failed the same check (1.6 eV off, no better than no change), and oxynitrides, the interface's own dipole and the other properties are unchecked.", "properties": {"barrier for holes": {"bar": "missed, with an error in a change of 0.63 eV, where 0.5 was allowed and predicting no change gives 1.03", "least_change_taken_as_resolved": "0.65 eV"}}, "failed": {"barrier for electrons": "an error in a change of 1.63 eV, against a bar of 0.50 and 1.60 for predicting no change"}}, "known_limit": "Against 12 measured cases on GaN and SiC, ten of this method's conduction edges were within about 0.8 eV, as often high as low. MgO's was about 3 eV too low, and that of an oxide of Al and Ti 1.5 eV too high. So a change in the barrier for electrons between insulators was no better than predicting none.", "caveats": ["By our own rule, a cell is partly crystallised if its cations' strongest Bragg peak is over half a perfect crystal's. Glassy ones have 0.15 to 0.4 of it, and some lie between.", "The hybrid's gaps of these glasses can miss those of real films by about 2 eV either way. Silica's is 9.9 eV against a measured 8.9 (Afanas'ev and Stesmans, 2000), and MgO's barriers on GaN are 2.3 eV for holes and 0.1 for electrons, against a measured 1.2 and 2.8 (Supardan and colleagues, 2019)."], "quench_ps": 14.1, "partly_crystallised": false, "density_g_cm3": 1.924, "optical_permittivity_zz": 2.06, "gap_ev": {"r2scan": 6.462, "hse06": 7.563, "dielectric_dependent_pbe0": 10.736, "dielectric_dependent_pbe0_with_vibrations": 10.384}, "cations": {"B": {"anions_around": 2.955, "median_bond_angstrom": 1.365}, "Si": {"anions_around": 4.0, "median_bond_angstrom": 1.614}}, "largest_force_left_ev_angstrom": 0.047, "structure_from_learned_potential": {"lattice_angstrom": [[12.079, 0.0, 0.0], [0.0, 12.079, 0.0], [0.0, 0.0, 12.079]], "sites_fractional": [["O", 0.6003, 0.0694, 0.6678], ["B", 0.2392, 0.8004, 0.3891], ["O", 0.7014, 0.3154, 0.0565], ["O", 0.87, 0.9573, 0.8881], ["B", 0.2387, 0.518, 0.0323], ["O", 0.3787, 0.4365, 0.3089], ["B", 0.2907, 0.0191, 0.7083], ["O", 0.3176, 0.557, 0.9592], ["O", 0.123, 0.7371, 0.0594], ["B", 0.7813, 0.418, 0.6894], ["O", 0.547, 0.9108, 0.5322], ["O", 0.485, 0.875, 0.9661], ["O", 0.8739, 0.1596, 0.5272], ["O", 0.2769, 0.7857, 0.4946], ["O", 0.7024, 0.3416, 0.6555], ["O", 0.3823, 0.3082, 0.4845], ["O", 0.266, 0.5006, 0.1392], ["O", 0.002, 0.9398, 0.2849], ["Si", 0.0222, 0.8624, 0.3912], ["Si", 0.0974, 0.9265, 0.6201], ["O", 0.3172, 0.9792, 0.0537], ["O", 0.0009, 0.9526, 0.7095], ["O", 0.8229, 0.234, 0.2746], ["O", 0.5719, 0.6896, 0.0208], ["O", 0.6635, 0.8119, 0.6555], ["B", 0.8852, 0.4536, 0.869], ["Si", 0.7773, 0.4246, 0.0696], ["O", 0.0419, 0.2794, 0.5005], ["B", 0.6815, 0.8318, 0.2463], ["B", 0.5811, 0.941, 0.228], ["O", 0.0669, 0.1398, 0.3397], ["Si", 0.4012, 0.496, 0.8733], ["O", 0.7071, 0.8234, 0.4647], ["B", 0.0382, 0.7018, 0.1172], ["Si", 0.2567, 0.0881, 0.0989], ["O", 0.1335, 0.4995, 0.994], ["O", 0.3584, 0.6485, 0.2706], ["Si", 0.5678, 0.5578, 0.0396], ["O", 0.244, 0.4799, 0.4786], ["Si", 0.3045, 0.3839, 0.4067], ["O", 0.2725, 0.0671, 0.8087], ["O", 0.7899, 0.1065, 0.7102], ["O", 0.5785, 0.7432, 0.8176], ["Si", 0.1027, 0.5336, 0.8653], ["O", 0.8025, 0.4212, 0.7994], ["Si", 0.7787, 0.4943, 0.4871], ["O", 0.1285, 0.7839, 0.3683], ["B", 0.2375, 0.3644, 0.8127], ["O", 0.4166, 0.5737, 0.7668], ["B", 0.6911, 0.0564, 0.7324], ["Si", 0.4788, 0.2197, 0.4592], ["O", 0.3952, 0.9831, 0.6825], ["O", 0.9398, 0.2377, 0.6728], ["O", 0.0102, 0.3448, 0.2904], ["O", 0.711, 0.8545, 0.955], ["Si", 0.3622, 0.8601, 0.018], ["B", 0.5913, 0.7421, 0.7076], ["O", 0.8287, 0.4877, 0.6131], ["O", 0.5199, 0.4878, 0.9341], ["O", 0.277, 0.8088, 0.926], ["O", 0.9284, 0.103, 0.1685], ["O", 0.0481, 0.9411, 0.4974], ["O", 0.8356, 0.4315, 0.1891], ["B", 0.6647, 0.2196, 0.1022], ["Si", 0.1807, 0.1452, 0.8697], ["O", 0.6533, 0.4444, 0.4946], ["O", 0.7524, 0.751, 0.2727], ["O", 0.1239, 0.6655, 0.8522], ["Si", 0.7933, 0.7428, 0.4005], ["O", 0.1386, 0.7992, 0.6379], ["O", 0.3476, 0.3744, 0.8426], ["B", 0.6459, 0.3493, 0.5566], ["Si", 0.877, 0.3565, 0.2898], ["B", 0.4496, 0.5981, 0.6626], ["O", 0.9174, 0.7856, 0.4179], ["O", 0.1442, 0.0519, 0.161], ["O", 0.221, 0.1649, 0.9954], ["O", 0.0584, 0.0871, 0.8691], ["O", 0.5016, 0.0161, 0.2183], ["O", 0.7819, 0.6182, 0.4435], ["O", 0.6951, 0.9475, 0.2492], ["B", 0.8313, 0.1563, 0.1909], ["Si", 0.4742, 0.1473, 0.2095], ["O", 0.5892, 0.2603, 0.5213], ["B", 0.2886, 0.5527, 0.5512], ["Si", 0.3763, 0.5289, 0.2128], ["O", 0.9601, 0.6693, 0.1718], ["O", 0.6955, 0.5279, 0.0578], ["O", 0.4908, 0.5267, 0.1448], ["Si", 0.5895, 0.7943, 0.9408], ["O", 0.2043, 0.0064, 0.6355], ["O", 0.2088, 0.3052, 0.358], ["O", 0.399, 0.5489, 0.5739], ["O", 0.4477, 0.1016, 0.5127], ["O", 0.0684, 0.8726, 0.9], ["O", 0.1819, 0.2663, 0.8113], ["O", 0.6834, 0.993, 0.8256], ["O", 0.875, 0.4311, 0.9789], ["B", 0.6389, 0.8468, 0.5493], ["B", 0.9608, 0.2319, 0.5586], ["B", 0.3463, 0.754, 0.2303], ["Si", 0.0352, 0.0601, 0.2377], ["O", 0.4947, 0.2062, 0.3274], ["O", 0.2214, 0.6297, 0.601], ["O", 0.3629, 0.7755, 0.1214], ["O", 0.5686, 0.8257, 0.2205], ["O", 0.7402, 0.1378, 0.1261], ["O", 0.3449, 0.156, 0.1745], ["O", 0.8454, 0.4114, 0.4069], ["B", 0.2115, 0.7384, 0.5774], ["B", 0.8559, 0.1625, 0.6421], ["O", 0.5329, 0.671, 0.6404], ["O", 0.182, 0.4602, 0.7854], ["B", 0.7581, 0.936, 0.8895], ["Si", 0.1489, 0.7715, 0.929], ["Si", 0.0828, 0.2677, 0.3718], ["Si", 0.4971, 0.0149, 0.6014], ["O", 0.3072, 0.8313, 0.3037], ["Si", 0.9959, 0.9699, 0.8432], ["O", 0.5536, 0.2055, 0.1186], ["O", 0.9765, 0.5079, 0.8321]]}, "structure_after_r2scan": {"lattice_angstrom": [[11.667, -0.296, 0.142], [-0.296, 12.357, -0.068], [0.142, -0.068, 12.505]], "sites_fractional": [["O", 0.6093, 0.0895, 0.6819], ["B", 0.2381, 0.8027, 0.3817], ["O", 0.6846, 0.3266, 0.0857], ["O", 0.8723, 0.9558, 0.8821], ["B", 0.2457, 0.5143, 0.0309], ["O", 0.3857, 0.4411, 0.3017], ["B", 0.301, 0.0142, 0.7144], ["O", 0.331, 0.5495, 0.9594], ["O", 0.0882, 0.7322, 0.0427], ["B", 0.7952, 0.414, 0.6559], ["O", 0.5601, 0.9503, 0.5277], ["O", 0.4786, 0.8677, 0.9794], ["O", 0.8811, 0.1484, 0.5409], ["O", 0.2768, 0.7772, 0.4795], ["O", 0.7246, 0.3294, 0.6161], ["O", 0.4107, 0.3245, 0.4756], ["O", 0.2697, 0.499, 0.135], ["O", 0.9837, 0.9496, 0.3013], ["Si", 0.0169, 0.8741, 0.3983], ["Si", 0.1004, 0.9198, 0.6175], ["O", 0.2928, 0.9582, 0.0604], ["O", 0.9973, 0.939, 0.7036], ["O", 0.8278, 0.2632, 0.2826], ["O", 0.5834, 0.685, 0.0091], ["O", 0.6309, 0.8403, 0.6611], ["B", 0.8733, 0.4383, 0.848], ["Si", 0.78, 0.4233, 0.0644], ["O", 0.0342, 0.2858, 0.4825], ["B", 0.674, 0.8406, 0.2571], ["B", 0.5754, 0.9424, 0.2231], ["O", 0.0727, 0.1457, 0.329], ["Si", 0.4208, 0.4857, 0.8833], ["O", 0.6899, 0.8173, 0.4804], ["B", 0.0252, 0.7022, 0.125], ["Si", 0.2373, 0.0691, 0.0976], ["O", 0.1364, 0.4961, 0.9936], ["O", 0.3549, 0.6461, 0.2689], ["Si", 0.5829, 0.5605, 0.0438], ["O", 0.2583, 0.4819, 0.4737], ["Si", 0.3216, 0.3886, 0.4057], ["O", 0.2903, 0.0705, 0.8079], ["O", 0.8039, 0.1216, 0.7285], ["O", 0.5637, 0.7564, 0.8195], ["Si", 0.1075, 0.5197, 0.8675], ["O", 0.8027, 0.4195, 0.764], ["Si", 0.7939, 0.5023, 0.4639], ["O", 0.1232, 0.8021, 0.3635], ["B", 0.2473, 0.3553, 0.8242], ["O", 0.4541, 0.5564, 0.7801], ["B", 0.6986, 0.0696, 0.7451], ["Si", 0.4803, 0.2153, 0.4603], ["O", 0.4059, 0.9757, 0.687], ["O", 0.95, 0.2562, 0.6624], ["O", 0.0364, 0.3502, 0.2791], ["O", 0.7068, 0.8612, 0.9511], ["Si", 0.3491, 0.8475, 0.0245], ["B", 0.5644, 0.763, 0.7126], ["O", 0.843, 0.4887, 0.5851], ["O", 0.5375, 0.4781, 0.9489], ["O", 0.2707, 0.7946, 0.9297], ["O", 0.902, 0.1067, 0.1937], ["O", 0.0575, 0.9483, 0.5002], ["O", 0.8764, 0.4262, 0.1555], ["B", 0.643, 0.2346, 0.1328], ["Si", 0.1918, 0.1361, 0.871], ["O", 0.6757, 0.4267, 0.4616], ["O", 0.7411, 0.7631, 0.2885], ["O", 0.1241, 0.6496, 0.8495], ["Si", 0.7803, 0.7503, 0.4115], ["O", 0.1357, 0.794, 0.6217], ["O", 0.3599, 0.3668, 0.8546], ["B", 0.6707, 0.3332, 0.5195], ["Si", 0.9027, 0.3777, 0.2709], ["B", 0.4464, 0.5949, 0.6804], ["O", 0.9083, 0.7967, 0.4327], ["O", 0.1107, 0.0429, 0.1484], ["O", 0.2249, 0.1457, 0.9951], ["O", 0.0685, 0.0706, 0.86], ["O", 0.4958, 0.0109, 0.2], ["O", 0.7684, 0.6257, 0.4445], ["O", 0.6775, 0.9525, 0.2798], ["B", 0.8162, 0.1748, 0.2147], ["Si", 0.4518, 0.1323, 0.2192], ["O", 0.614, 0.2435, 0.4811], ["B", 0.291, 0.5499, 0.5547], ["Si", 0.379, 0.5313, 0.2105], ["O", 0.9685, 0.6754, 0.2042], ["O", 0.7134, 0.5346, 0.0693], ["O", 0.5003, 0.5392, 0.1473], ["Si", 0.5835, 0.7943, 0.9413], ["O", 0.2101, 0.9973, 0.6485], ["O", 0.2258, 0.2994, 0.3681], ["O", 0.3906, 0.5338, 0.6044], ["O", 0.4406, 0.1264, 0.5493], ["O", 0.0667, 0.8562, 0.8787], ["O", 0.1883, 0.2575, 0.824], ["O", 0.6835, 0.0004, 0.8293], ["O", 0.8371, 0.4074, 0.9479], ["B", 0.6264, 0.8674, 0.5545], ["B", 0.9641, 0.234, 0.5526], ["B", 0.3414, 0.7466, 0.2277], ["Si", 0.0172, 0.0623, 0.2429], ["O", 0.4602, 0.1646, 0.3431], ["O", 0.2212, 0.6295, 0.5907], ["O", 0.347, 0.7606, 0.12], ["O", 0.5744, 0.8312, 0.1965], ["O", 0.7149, 0.1566, 0.1636], ["O", 0.3202, 0.131, 0.1826], ["O", 0.8763, 0.4578, 0.37], ["B", 0.2103, 0.7339, 0.5635], ["B", 0.8662, 0.1707, 0.6508], ["O", 0.4997, 0.6912, 0.6508], ["O", 0.193, 0.4473, 0.7955], ["B", 0.7559, 0.9404, 0.8866], ["Si", 0.1372, 0.7584, 0.9209], ["Si", 0.0915, 0.2705, 0.3634], ["Si", 0.5054, 0.035, 0.6133], ["O", 0.312, 0.8272, 0.2972], ["Si", 0.9998, 0.9569, 0.8322], ["O", 0.5272, 0.218, 0.1461], ["O", 0.9789, 0.4875, 0.8341]]}, "run_times": ["r²SCAN and HSE06 on the channel's crystal in our DFT code (4 atoms): 11 s on 16 vCPUs (Intel Xeon).", "melt, quench and vibrations of the glass with PET-MAD, 6 runs (121 atoms): 1,122 to 1,188 s each on 4 vCPUs (Intel Xeon).", "r²SCAN relaxation of the glass in our DFT code, 6 runs (121 atoms): 136 to 361 s each on 16 vCPUs (AMD EPYC, Intel Xeon).", "levels of the glass in our DFT code, once with HSE06 and twice with dielectric-dependent PBE0, 6 runs (121 atoms): 180 to 384 s each on 16 vCPUs (AMD EPYC, Intel Xeon).", "melt and quench of the insulator on the channel with PET-MAD, 10 runs (309 atoms): 1,429 to 2,361 s each on 16 vCPUs (AMD EPYC).", "r²SCAN relaxation of the stack in our DFT code, 10 runs (399 atoms): 293 to 725 s each on 16 vCPUs (AMD EPYC, Intel Xeon)."]}